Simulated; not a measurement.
{"formula": "BaAu2Sn2", "space_group": "I4/mmm", "property": "Bader charges", "method": {"name": "r²SCAN, with Bader's analysis of the density", "program": "our DFT code", "known_error": "In our tests on over 100 crystals, our DFT code's and VASP's mean charges of an element differed by 0.01 e in the median, and by about 0.3 e at most, in perchlorates, where our DFT code's match a calculation with all the electrons."}, "notes": ["A Bader charge is not an oxidation state: in a salt it's usually smaller, and in an alloy it also counts how the atoms share the space.", "Our own script averages the atoms' charges, and gives any maximum of the density on a bond between two like atoms of a non-metal or metalloid to those atoms.", "Electrons between the atoms, as in an electride, count as an atom's unless the density has a maximum there.", "The values leave out spin–orbit coupling."], "caution": "The crystal's structure or ground state is in some doubt; see the notes after the results.", "structure": {"cell": {"a": 4.75, "c": 11.743}, "sites": [["Ba", "2a", 0, 0, 0], ["Au", "4e", 0, 0, 0.381], ["Sn", "4d", 0, 0.5, 0.25]], "relaxed_in": "r²SCAN", "starting_structure": "a calculated one from the Open Quantum Materials Database"}, "values": {"mean_charges_e": {"Ba": 1.34, "Au": -0.96, "Sn": 0.29}, "mean_basin_volumes_Å3": {"Ba": 27.2, "Au": 28.1, "Sn": 24.5}}, "ground_state": {"method": "r²SCAN", "program": "our DFT code", "energy_above_hull_meV_per_atom": 46, "magnetic_order": "none"}, "notes_on_the_results": {"notes": ["The remaining notes are on the crystal's structure and ground state.", "The crystal lies 46 meV per atom above another structure of this formula, a measured one (COD 4338536) in space group P4/nmm."]}, "run_times": {"this_property": ["Our DFT code, r²SCAN single point with Bader charges (5 atoms, 864 k-points): 25 s on 4 vCPUs (Intel Xeon)."]}}